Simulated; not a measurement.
{"material": "amorphous Hf₆₆Ta₁₇Zr₁₇ oxide", "nominal_atomic_percent": {"Hf": 21.39, "O": 67.59, "Ta": 5.51, "Zr": 5.51}, "how_its_cells_were_made": "The learned potential PET-MAD-S 1.6 cooled 6 melts of about 100 atoms (starting temperature 4100 to 4500 K) at 90 to 290 K/ps, with its pressure corrected to DFT's, to 45% of their starting temperature, and then to 300 K in a few ps. VASP, in r²SCAN+rVV10 without spin, then relaxed each glass's atoms and volume at 0 K. Springs kept the hot anions from pairing. So fast a quench leaves more disorder than a real glass has, and the composition may really crystallise or unmix.", "cell": "Number 2 of 6. One cell's values scatter about the glass's.", "atoms_in_the_cell": {"Hf": 22, "O": 69, "Ta": 6, "Zr": 5}, "structure": {"method": "A learned potential's quench, last relaxed in r²SCAN+rVV10 by our DFT code.", "cubic_cell_side_angstrom": 10.822, "positions_angstrom": {"Hf": [[9.05, 3.63, 10.21], [7.49, 6.97, 8.91], [9.32, 0.55, 6.11], [2.23, 6.39, 6.67], [0.09, 1.28, 9.7], [1.1, 1.07, 4.26], [1.35, 5.06, 10.17], [4.64, 6.77, 3.76], [9.76, 9.3, 8.45], [5.5, 6.31, 6.79], [7.21, 1.5, 8.46], [4.56, 10.11, 2.98], [10.02, 5.44, 2.3], [7.76, 4.32, 5.45], [1.45, 7.91, 3.96], [4.28, 7.08, 9.88], [9.4, 6.81, 5.97], [4.02, 4.29, 0.97], [1.94, 4.53, 3.69], [10.23, 9.86, 2.58], [6.4, 1.53, 4.72], [4.14, 0.8, 6.73]], "O": [[5.67, 5.9, 8.74], [6.84, 0.33, 10.1], [3.31, 3.98, 9.69], [10.26, 9.57, 6.35], [9.73, 0.62, 4.0], [0.48, 6.84, 5.58], [6.45, 8.17, 7.5], [5.2, 2.18, 8.3], [10.56, 10.1, 10.28], [7.86, 8.07, 5.36], [6.08, 7.96, 10.33], [2.32, 0.42, 5.74], [7.78, 2.88, 3.98], [1.24, 5.35, 8.1], [9.98, 8.08, 3.59], [0.99, 6.17, 2.82], [9.64, 4.66, 6.4], [5.35, 5.66, 0.29], [9.15, 2.33, 8.61], [0.86, 8.88, 1.61], [3.42, 8.29, 3.13], [4.91, 7.8, 5.56], [10.48, 4.88, 0.4], [0.41, 1.06, 2.2], [3.55, 7.17, 8.01], [0.3, 0.43, 7.89], [2.87, 0.27, 2.55], [7.55, 10.67, 5.18], [7.16, 2.78, 10.18], [5.52, 1.18, 3.0], [8.49, 6.58, 1.62], [7.51, 5.77, 7.02], [8.46, 10.75, 7.88], [5.97, 5.31, 5.05], [3.13, 10.35, 7.99], [0.66, 7.02, 10.36], [7.65, 2.3, 6.45], [2.83, 6.29, 4.68], [5.45, 10.26, 1.21], [10.81, 1.98, 5.79], [2.57, 2.44, 7.44], [7.93, 5.44, 10.2], [8.41, 8.61, 9.8], [8.68, 5.76, 4.2], [1.98, 3.69, 1.21], [9.32, 7.37, 7.88], [2.95, 5.99, 0.18], [1.81, 1.06, 10.62], [0.94, 9.87, 3.99], [1.55, 4.37, 5.67], [10.68, 3.76, 3.22], [6.29, 6.41, 2.59], [0.97, 8.74, 8.49], [0.44, 3.32, 9.26], [2.2, 8.47, 5.93], [4.91, 2.35, 5.7], [4.08, 2.16, 0.88], [5.97, 3.68, 1.62], [2.27, 2.52, 3.5], [3.91, 4.96, 6.81], [6.07, 8.74, 3.63], [8.49, 4.0, 1.59], [9.83, 2.1, 0.41], [3.09, 8.68, 10.48], [7.88, 1.06, 1.8], [8.35, 9.25, 1.95], [3.78, 5.04, 2.81], [5.94, 10.77, 7.21], [4.86, 10.51, 5.06]], "Ta": [[2.29, 1.73, 1.48], [6.99, 5.27, 1.16], [1.26, 8.7, 10.57], [1.63, 9.89, 7.04], [3.91, 3.51, 8.02], [6.3, 9.26, 5.89]], "Zr": [[6.16, 1.59, 0.96], [7.86, 7.73, 3.28], [9.31, 2.23, 2.5], [7.1, 9.48, 0.29], [0.38, 3.59, 7.07]]}}, "density": {"method": "The volume that VASP's r²SCAN+rVV10 gave after the learned potential's quench.", "known_error": "It was 4% from the measured density (root mean square) in 45 oxide glasses and dense films.", "g_per_cm3": 8.61}, "thermal_conductivity": {"method": "Calculated by the harmonic theory of Allen and Feldman, in r²SCAN+rVV10 without spin, by our plane-wave PAW DFT code. That relaxed the cell's atoms again at its volume, to 0.003 eV/Å, and found its force constants by perturbation theory, at 500 eV and Γ. They were interpolated to 4×4×4 wavevectors, with the long-ranged forces of the Born charges. A mode's diffusivity sums its couplings to the others by the heat flux, and we gave that sum's delta function a Gaussian's standard deviation of 1.1 meV, which is four spacings of the lower half of the modes. The modes have Bose–Einstein statistics, and the structure is frozen at every temperature. Anharmonicity, the long free paths of sound waves, any electrons' heat and a film's interfaces are left out.", "known_error": "It usually reads low, and it failed its check on films. For about 55 bulk oxide glasses at room temperature, it gave a median 0.8 of the measured value, and 0.65 to 1.1 for eight in ten. About a quarter of those were measured as diffusivities, which we multiplied by our own heat capacities. For 19 oxide and nitride films the median was 0.8 too, but that range was 0.5 to 1.6, and it predicted the changes between one laboratory's films no better than assuming none. In–Zn and In–Ga–Zn oxides read 0.45 to 0.75, and no oxide of Hf or Zr could be checked. Other temperatures are nearly unchecked, and the cold values can be much lower still, as Si₃N₄'s was at 100 K.", "at_300_k_w_per_m_k": 0.841, "along_x_y_and_z_at_300_k_w_per_m_k": [0.858, 0.85, 0.814], "by_temperature_w_per_m_k": {"100 K": 0.403, "150 K": 0.563, "200 K": 0.685, "250 K": 0.775, "300 K": 0.841, "400 K": 0.924, "500 K": 0.971, "600 K": 0.999}}, "dielectric_response": {"method": "Perturbation theory in r²SCAN+rVV10 by our DFT code, on a shifted 2×2×2 mesh, with the ions' part from the harmonic modes at Γ. One soft mode can dominate that part in a cell.", "known_error": "These weren't themselves checked against measurements. In 356 oxide cells both constants were a median 2% above those of a method in VASP, whose static constant erred by about 25% against measured oxides. That one was 1.6 to 1.8 times too high for five of nine films with much La or Zr, and only 0.4 to 0.6 of the four highest measured constants, those of Nb₂O₅, SrTa₂O₆, LaLuO₃ and a bismuth borate.", "electronic_dielectric_constant": 4.46, "static_dielectric_constant": 23.0, "mean_born_charges_e": {"Hf": 5.04, "O": -2.49, "Ta": 5.7, "Zr": 5.28}}, "notes_on_the_results": {"remarks": ["1 of the 6 melts showed Bragg peaks at first, and ended amorphous only when cooled again, faster."]}, "run_times": ["r²SCAN+rVV10 relaxation, perturbation theory with a field and Allen–Feldman sums in our DFT code (102 atoms): 843 s on 16 vCPUs (AMD EPYC)."]}